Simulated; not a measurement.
{"material": "I4₁/amd YSi₂(103) on I4/mcm Hf₂Ge(112)", "family": "joints between two conductors", "design": {"substrate": "Hf2Ge", "film": "YSi2", "fit": 1}, "method": "One abrupt interface between two stoichiometric slabs in vacuum, at 0 K, with the film strained to the substrate. Each crystal was relaxed beforehand in r²SCAN+rVV10 in VASP. The learned potential PET-MAD ranked its faces and endings, and with D3 chose the arrangement, and but for a ferromagnet set the film's thinning and inner displacements and each slab's far face, which DFT holds as they are. r²SCAN+rVV10 in our DFT code (PAW, 480 eV, dipole correction) relaxed up to 6 Å on each side of the interface, and the same atoms of each slab alone, for up to three pairs of endings. The values are those of the pair with the highest work of separation less what its two cuts cost in the potential.", "check_against_measurements": {"summary": "The works were compared with published values for 30 pairs. The 6 pairs of solid elements, whose values rest on estimated surface energies, were 0.27 J/m² off (root mean square), but the 24 of a metal on a carbide, nitride or boride, mostly measured as liquid drops and then raised by 28% (the median by which the solid metals' calculated surface energies exceed their liquids' measured surface tensions), were 1.3 J/m² too high on average, and their differences hardly beat predicting none (1.15 against 1.26 J/m²). The work functions of 41 faces, nearly all of elements, were 0.31 eV off, and 0.11 eV too low on average. Works between other compounds, and the distance, are unchecked. About a fifth of the library was added after this comparison: most of its magnets, ordered alloys and semimetals, every crystal of over 24 atoms, and those with Pr, Nd or a noble gas.", "properties": {"work of separation": {"bar": "missed, with an error in a change of 1.18 J/m², against a bar of 0.45 and 1.44 for predicting no change", "least_change_taken_as_resolved": "1.45 J/m²"}, "contact potential": {"bar": "missed, with an error in a change of 0.41 eV, against a bar of 0.30 and 0.82 for predicting no change", "least_change_taken_as_resolved": "0.45 eV"}}}, "warnings": ["Nothing tests whether the two crystals would react, or whether this interface could be grown. Other faces, endings or oxygen contents can give very different values."], "caution": "Some of these results are doubtful; see the notes after them.", "substrate": {"formula": "Hf2Ge", "space_group": "I4/mcm", "lattice_lengths_A": [6.576, 6.576, 5.258], "face": "(112)", "cells_in_the_ending": 1, "outer_planes_before_relaxing": "Hf, Hf at 0.9 Å, Hf₂Ge₂ at 1.6 Å, Hf at 2.3 Å", "bare_work_function_eV": 3.24}, "film": {"formula": "YSi2", "space_group": "I4_1/amd", "lattice_lengths_A": [3.953, 3.953, 14.593], "face": "(103)", "cells_in_the_ending": 1, "outer_planes_before_relaxing": "Si, YSi at 0.8 Å, YSi at 1.6 Å, Si at 2.3 Å", "bare_work_function_eV": 4.37}, "fit": "4 cells of YSi₂(103) on 3 of Hf₂Ge(112), with [33-1] along [1-31], in 149.0 Å² and 204 atoms; the film is strained by +4.0% and −3.6% in the plane and +0.2% along its normal", "values": {"work_of_separation_J_per_m2": 2.81, "shortest_distance_across_A": 2.5, "contact_potential_eV": 1.13}, "standard_errors": {}, "definitions": {"work_of_separation_J_per_m2": "The energy to part the interface into two relaxed slabs, with the film still strained.", "shortest_distance_across_A": "The shortest distance between an atom of the substrate and one of the film.", "contact_potential_eV": "The film's work function less the substrate's, on the bare faces that join."}, "search": ["the learned potential PET-MAD, with D3's dispersion, relaxed 48 placings of 3 pairs of endings, and has a work of separation of 2.88 J/m² for this one", "Hf₂Ge ends, before relaxing and in one cell of its face, in Hf, Hf at 0.9 Å, Hf₂Ge₂ at 1.6 Å, Hf at 2.3 Å", "YSi₂ ends, before relaxing and in one cell of its face, in Si, YSi at 0.8 Å, YSi at 1.6 Å, Si at 2.3 Å"], "other_endings": ["in the same DFT with Hf₂Ge ending in Hf, Hf₂Ge₂ at 0.7 Å, Hf at 1.4 Å, Hf at 2.3 Å, which ranks 0.11 J/m² behind: contact potential +0.68 eV and work of separation 2.56 J/m²", "in the same DFT with Hf₂Ge ending in Hf₂Ge₂, Hf at 0.7 Å, Hf at 1.6 Å, Hf₂Ge₂ at 2.3 Å, which ranks 0.35 J/m² behind: contact potential +0.61 eV and work of separation 2.45 J/m²"], "bonding": "shortest distance across 2.50 Å (Si–Hf, the film's atom first); contacts within 1.17 times their covalent radii and 0.7 Å of both atoms' shortest: Si–Hf 18.8 per nm² at 2.50–3.12 Å, Si–Ge 1.3 per nm² at 2.56–2.68 Å, Y–Ge 2.7 per nm² at 3.03–3.57 Å", "structure": {"cell_A": [[5.342, 9.3, 0.0], [-10.683, 9.3, 0.0], [0.0, 0.0, 38.4]], "symbols": "Hf Hf Ge Ge Hf Hf Hf Hf Ge Ge Hf Hf Hf Hf Ge Ge Hf Hf Hf Hf Ge Ge Hf Hf Hf Hf Ge Ge Hf Hf Hf Hf Ge Ge Hf Hf Hf Hf Ge Ge Hf Hf Hf Hf Ge Ge Hf Hf Hf Hf Ge Ge Hf Hf Hf Hf Ge Ge Hf Hf Hf Hf Ge Ge Hf Hf Hf Hf Ge Ge Hf Hf Hf Hf Ge Ge Hf Hf Hf Hf Ge Ge Hf Hf Hf Hf Ge Ge Hf Hf Hf Hf Ge Ge Hf Hf Hf Hf Ge Ge Hf Hf Hf Hf Ge Ge Hf Hf Si Si Y Y Si Si Si Si Y Y Si Si Si Si Y Y Si Si Si Si Y Y Si Si Si Si Y Y Si Si Si Si Y Y Si Si Si Si Y Y Si Si Si Si Y Y Si Si Si Si Y Y Si Si Si Si Y Y Si Si Si Si Y Y Si Si Si Si Y Y Si Si Si Si Y Y Si Si Si Si Y Y Si Si Si Si Y Y Si Si Si Si Y Y Si Si", "substrate_atoms": 108, "positions_from_the_learned_potential_A": [[-1.0, 13.11, 6.78], [-1.01, 10.13, 6.77], [-3.66, 13.96, 6.58], [-3.66, 9.29, 6.57], [-4.88, 16.28, 7.42], [-3.47, 11.62, 8.08], [-7.53, 8.42, 8.95], [-2.19, 14.82, 8.95], [-4.84, 9.32, 8.93], [-4.84, 13.93, 8.92], [-0.94, 11.63, 9.61], [-4.74, 16.28, 10.5], [-3.49, 13.06, 11.23], [-3.49, 10.18, 11.24], [-0.82, 13.94, 11.23], [-0.82, 9.3, 11.22], [-7.57, 6.97, 11.93], [-0.69, 11.62, 12.79], [-4.78, 17.72, 13.5], [-4.78, 14.83, 13.5], [-2.11, 9.3, 13.5], [-2.11, 13.95, 13.5], [-3.52, 11.63, 14.2], [-7.31, 6.97, 15.09], [-0.7, 13.08, 15.8], [-0.73, 10.19, 15.79], [-3.39, 13.96, 15.82], [-3.4, 9.29, 15.79], [-4.81, 16.27, 16.52], [-3.26, 11.6, 17.29], [-7.36, 8.46, 18.06], [-2.04, 14.71, 18.23], [-4.73, 9.4, 18.24], [-4.74, 13.93, 18.12], [-0.62, 11.6, 18.66], [-4.62, 16.23, 19.63], [-6.35, 13.11, 6.78], [-6.35, 10.13, 6.77], [1.68, 4.66, 6.58], [-9.01, 9.29, 6.57], [0.46, 6.98, 7.42], [-8.81, 11.62, 8.08], [3.16, 8.42, 8.95], [3.15, 5.52, 8.95], [-10.18, 9.32, 8.93], [0.5, 4.63, 8.92], [-6.28, 11.63, 9.61], [0.61, 6.98, 10.5], [1.85, 3.76, 11.23], [-8.84, 10.18, 11.24], [-6.16, 13.94, 11.23], [-6.16, 9.3, 11.22], [3.11, 6.97, 11.93], [-6.03, 11.62, 12.79], [0.56, 8.42, 13.5], [0.56, 5.53, 13.5], [-7.45, 9.3, 13.5], [-7.45, 13.95, 13.5], [-8.86, 11.62, 14.16], [3.36, 6.98, 15.08], [-6.06, 13.08, 15.76], [-6.06, 10.17, 15.79], [1.95, 4.66, 15.77], [-8.73, 9.26, 15.76], [0.55, 7.0, 16.44], [-8.64, 11.59, 17.19], [3.35, 8.52, 17.98], [-7.37, 14.75, 18.08], [-10.04, 9.26, 18.26], [0.63, 4.68, 18.12], [-6.23, 11.68, 18.61], [0.59, 6.99, 19.45], [-1.0, 3.81, 6.78], [4.33, 10.13, 6.77], [-3.66, 4.66, 6.58], [1.68, 9.29, 6.57], [-4.88, 6.98, 7.42], [1.88, 11.62, 8.08], [-2.19, 8.42, 8.95], [-2.19, 5.52, 8.95], [0.5, 9.32, 8.93], [-4.84, 4.63, 8.92], [-0.94, 2.33, 9.61], [-4.74, 6.98, 10.5], [-3.49, 3.76, 11.23], [1.85, 10.18, 11.24], [-0.82, 4.64, 11.23], [4.52, 9.3, 11.22], [-2.23, 6.97, 11.93], [-0.69, 2.32, 12.79], [-4.78, 8.42, 13.5], [-4.78, 5.53, 13.5], [3.23, 9.3, 13.5], [-2.11, 4.65, 13.5], [1.83, 11.64, 14.2], [-1.99, 6.97, 15.08], [-0.71, 3.78, 15.78], [-0.7, 0.87, 15.79], [-3.38, 4.66, 15.84], [1.94, 9.32, 15.76], [-4.81, 6.99, 16.53], [2.13, 11.62, 17.34], [-2.02, 8.42, 18.03], [-2.04, 5.34, 18.28], [0.65, 9.3, 18.14], [-4.71, 4.67, 18.25], [-0.58, 2.33, 18.58], [-4.67, 7.11, 19.53], [0.94, 12.97, 31.83], [1.37, 8.86, 31.31], [-2.48, 5.71, 30.98], [3.07, 11.14, 30.36], [3.39, 7.99, 30.4], [-4.39, 4.01, 29.56], [-4.53, 6.26, 28.8], [1.13, 11.56, 28.05], [1.36, 8.48, 28.06], [-2.39, 4.46, 27.25], [3.16, 10.68, 27.28], [-4.48, 6.68, 26.53], [3.31, 8.88, 25.8], [-4.48, 4.9, 24.94], [1.13, 11.15, 24.99], [-2.56, 7.23, 24.24], [-2.39, 4.13, 24.05], [3.18, 9.58, 23.52], [-2.24, 2.41, 22.43], [-4.68, 7.57, 22.07], [-4.27, 4.63, 21.75], [1.36, 9.87, 21.06], [-2.06, 6.94, 20.42], [-2.56, 3.05, 20.04], [-0.4, 3.67, 31.83], [-5.31, 18.16, 31.31], [1.53, 5.71, 30.98], [-8.95, 11.14, 30.36], [-8.63, 7.99, 30.4], [-0.38, 4.01, 29.56], [-0.52, 6.26, 28.8], [-0.21, 2.26, 28.05], [-5.32, 17.78, 28.06], [1.62, 4.46, 27.25], [-8.86, 10.68, 27.28], [-0.48, 6.68, 26.53], [-8.71, 8.88, 25.8], [-0.38, 4.89, 24.96], [-0.18, 1.84, 25.01], [1.42, 7.19, 24.48], [1.64, 3.96, 24.09], [-8.76, 9.47, 23.47], [-8.87, 11.64, 22.33], [-0.56, 7.82, 22.09], [-0.32, 4.42, 21.62], [-0.2, 0.5, 21.34], [1.5, 6.66, 21.78], [-8.67, 12.38, 19.81], [-7.08, 12.97, 31.83], [-6.64, 8.86, 31.31], [-5.15, 15.01, 30.98], [-4.94, 11.14, 30.36], [-4.63, 7.99, 30.4], [-7.06, 13.31, 29.56], [3.48, 6.26, 28.8], [-6.88, 11.56, 28.05], [-6.65, 8.48, 28.06], [-5.06, 13.76, 27.25], [-4.86, 10.68, 27.28], [3.53, 6.68, 26.53], [-4.71, 8.88, 25.8], [-7.12, 14.16, 25.04], [-6.87, 11.15, 25.04], [-5.16, 16.39, 24.42], [-5.0, 13.43, 24.33], [-4.7, 9.35, 23.52], [-4.83, 11.61, 22.91], [3.57, 7.53, 22.49], [-6.99, 13.86, 21.92], [-6.7, 9.83, 21.37], [3.31, 7.17, 20.19], [-4.87, 12.27, 20.73], [-3.07, 12.97, 31.83], [-2.64, 8.86, 31.31], [-6.49, 5.71, 30.98], [-0.94, 11.14, 30.36], [-0.62, 7.99, 30.4], [-3.06, 13.31, 29.56], [-3.19, 15.56, 28.8], [-2.88, 11.56, 28.05], [-2.64, 8.48, 28.06], [-1.05, 13.76, 27.25], [-0.85, 10.68, 27.28], [-3.15, 15.98, 26.53], [-0.7, 8.88, 25.8], [-2.86, 14.14, 25.06], [-2.79, 11.13, 25.06], [-6.6, 7.17, 24.28], [-0.9, 12.99, 23.78], [-0.84, 10.06, 23.07], [-0.91, 11.85, 21.36], [-3.53, 16.92, 22.02], [-3.03, 14.02, 22.18], [-3.0, 9.87, 21.03], [-7.24, 6.98, 20.4], [-2.72, 12.57, 19.82]], "relaxed_positions_A": [[-1.0, 13.11, 6.78], [-1.01, 10.13, 6.77], [-3.66, 13.96, 6.58], [-3.66, 9.29, 6.57], [-4.88, 16.28, 7.42], [-3.47, 11.62, 8.08], [-7.53, 8.42, 8.95], [-2.19, 14.82, 8.95], [-4.84, 9.32, 8.93], [-4.84, 13.93, 8.92], [-0.94, 11.63, 9.61], [-4.74, 16.28, 10.5], [-3.49, 13.06, 11.23], [-3.49, 10.18, 11.24], [-0.82, 13.94, 11.23], [-0.82, 9.3, 11.22], [-7.57, 6.97, 11.93], [-0.69, 11.62, 12.79], [-4.78, 17.72, 13.5], [-4.78, 14.83, 13.5], [-2.11, 9.3, 13.5], [-2.11, 13.95, 13.5], [-3.51, 11.62, 14.2], [-7.32, 6.97, 15.09], [-0.71, 13.09, 15.83], [-0.73, 10.18, 15.82], [-3.4, 13.98, 15.83], [-3.41, 9.26, 15.79], [-4.82, 16.31, 16.55], [-3.28, 11.59, 17.22], [-7.35, 8.43, 18.03], [-2.03, 14.76, 18.21], [-4.71, 9.35, 18.25], [-4.76, 13.99, 18.14], [-0.74, 11.65, 18.76], [-4.59, 16.28, 19.65], [-6.35, 13.11, 6.78], [-6.35, 10.13, 6.77], [1.68, 4.66, 6.58], [-9.01, 9.29, 6.57], [0.46, 6.98, 7.42], [-8.81, 11.62, 8.08], [3.16, 8.42, 8.95], [3.15, 5.52, 8.95], [-10.18, 9.32, 8.93], [0.5, 4.63, 8.92], [-6.28, 11.63, 9.61], [0.61, 6.98, 10.5], [1.85, 3.76, 11.23], [-8.84, 10.18, 11.24], [-6.16, 13.94, 11.23], [-6.16, 9.3, 11.22], [3.11, 6.97, 11.93], [-6.03, 11.62, 12.79], [0.56, 8.42, 13.5], [0.56, 5.53, 13.5], [-7.45, 9.3, 13.5], [-7.45, 13.95, 13.5], [-8.85, 11.62, 14.19], [3.36, 6.99, 15.09], [-6.06, 13.08, 15.77], [-6.06, 10.16, 15.79], [1.95, 4.67, 15.79], [-8.74, 9.26, 15.78], [0.55, 7.01, 16.48], [-8.61, 11.58, 17.19], [3.35, 8.53, 18.03], [-7.35, 14.83, 18.09], [-10.02, 9.32, 18.33], [0.63, 4.71, 18.11], [-6.06, 11.67, 18.58], [0.55, 6.99, 19.48], [-1.0, 3.81, 6.78], [4.33, 10.13, 6.77], [-3.66, 4.66, 6.58], [1.68, 9.29, 6.57], [-4.88, 6.98, 7.42], [1.88, 11.62, 8.08], [-2.19, 8.42, 8.95], [-2.19, 5.52, 8.95], [0.5, 9.32, 8.93], [-4.84, 4.63, 8.92], [-0.94, 2.33, 9.61], [-4.74, 6.98, 10.5], [-3.49, 3.76, 11.23], [1.85, 10.18, 11.24], [-0.82, 4.64, 11.23], [4.52, 9.3, 11.22], [-2.23, 6.97, 11.93], [-0.69, 2.32, 12.79], [-4.78, 8.42, 13.5], [-4.78, 5.53, 13.5], [3.23, 9.3, 13.5], [-2.11, 4.65, 13.5], [1.83, 11.63, 14.24], [-1.99, 6.96, 15.09], [-0.72, 3.77, 15.81], [-0.71, 0.88, 15.84], [-3.39, 4.65, 15.86], [1.93, 9.33, 15.8], [-4.8, 6.96, 16.56], [2.12, 11.62, 17.41], [-2.02, 8.39, 18.01], [-2.04, 5.35, 18.27], [0.6, 9.35, 18.24], [-4.73, 4.64, 18.33], [-0.51, 2.4, 18.72], [-4.71, 7.06, 19.58], [0.76, 12.91, 31.93], [1.2, 8.8, 31.41], [-2.65, 5.65, 31.08], [2.9, 11.09, 30.47], [3.21, 7.94, 30.51], [-4.56, 3.96, 29.67], [-4.7, 6.21, 28.91], [0.96, 11.51, 28.15], [1.19, 8.43, 28.17], [-2.56, 4.41, 27.35], [2.98, 10.62, 27.38], [-4.65, 6.62, 26.64], [3.13, 8.83, 25.9], [-4.56, 4.88, 25.07], [0.94, 11.13, 25.09], [-2.7, 7.12, 24.39], [-2.5, 4.05, 24.2], [2.96, 9.53, 23.66], [-2.39, 2.33, 22.57], [-5.2, 7.44, 22.07], [-4.49, 4.49, 21.89], [1.21, 9.83, 21.16], [-2.11, 6.96, 20.39], [-2.58, 2.93, 20.17], [-0.57, 3.61, 31.93], [-5.48, 18.1, 31.41], [1.35, 5.65, 31.08], [-9.12, 11.09, 30.47], [-8.8, 7.94, 30.51], [-0.56, 3.96, 29.67], [-0.69, 6.21, 28.91], [-0.38, 2.21, 28.15], [-5.49, 17.73, 28.17], [1.44, 4.41, 27.35], [-9.03, 10.62, 27.38], [-0.65, 6.62, 26.64], [-8.88, 8.83, 25.9], [-0.38, 4.78, 25.0], [-0.37, 1.79, 25.14], [1.26, 7.12, 24.57], [1.54, 3.62, 23.87], [-8.95, 9.44, 23.58], [-9.24, 11.85, 21.58], [-0.77, 7.79, 22.16], [-0.63, 4.58, 21.9], [-0.39, 0.37, 21.5], [1.36, 6.69, 21.83], [-8.43, 12.7, 19.57], [-7.25, 12.91, 31.93], [-6.81, 8.8, 31.41], [-5.32, 14.95, 31.08], [-5.11, 11.09, 30.47], [-4.8, 7.94, 30.51], [-7.23, 13.26, 29.67], [3.31, 6.21, 28.91], [-7.06, 11.51, 28.15], [-6.82, 8.43, 28.17], [-5.23, 13.71, 27.35], [-5.03, 10.62, 27.38], [3.36, 6.62, 26.64], [-4.88, 8.83, 25.9], [-7.39, 14.1, 25.08], [-7.02, 11.05, 25.16], [-5.37, 16.37, 24.56], [-5.21, 13.39, 24.38], [-4.82, 9.18, 23.58], [-5.0, 11.47, 23.04], [3.43, 7.51, 22.59], [-7.09, 13.89, 21.98], [-7.01, 9.86, 21.42], [3.3, 7.21, 20.28], [-5.06, 12.18, 20.91], [-3.24, 12.91, 31.93], [-2.81, 8.8, 31.41], [-6.66, 5.65, 31.08], [-1.11, 11.09, 30.47], [-0.79, 7.94, 30.51], [-3.23, 13.26, 29.67], [-3.36, 15.51, 28.91], [-3.05, 11.51, 28.15], [-2.82, 8.43, 28.17], [-1.23, 13.71, 27.35], [-1.02, 10.62, 27.38], [-3.32, 15.92, 26.64], [-0.87, 8.83, 25.9], [-3.1, 14.1, 25.16], [-2.96, 11.04, 25.17], [-6.78, 7.1, 24.46], [-1.1, 13.16, 24.13], [-1.0, 10.0, 23.15], [-1.1, 11.71, 21.42], [-3.66, 16.81, 22.12], [-3.11, 13.91, 22.21], [-3.19, 9.79, 21.11], [-7.28, 7.04, 20.42], [-3.08, 12.57, 19.68]], "largest_force_eV_per_A": 0.059}, "notes_on_the_results": {"known_limit": "The crystals have begun to react or mix, which the values include, where atoms have lost at least half of their shortest bonds to their own crystal and are bonded to the other: 1 Si of YSi₂ (from Si to Hf). Where a line on other endings gives only their values, their warnings weren't printed. Such an ending may have a field, charge in its bands, next to no gap or rearranged atoms, as about half of those in a test of junctions did.", "warnings": ["The interface has rearranged, moving an atom of Si in YSi₂ by 2.5 Å. The work includes that, and another search could end elsewhere."]}, "run_times": ["structure search with the learned potential PET-MAD and D3 (204 atoms): 464 s on 16 vCPUs (AMD EPYC).", "r²SCAN+rVV10 relaxation of a slab in our DFT code, 7 runs (96 to 204 atoms): 71 to 1,358 s each on 16 vCPUs (AMD EPYC, Intel Xeon).", "r²SCAN+rVV10 single point of a slab in our DFT code, 3 runs (204 atoms): 301 to 569 s each on 60 vCPUs (AMD EPYC).", "r²SCAN+rVV10 single point of a slab in our DFT code, 4 runs (96 to 108 atoms): 74 to 243 s each on 16 vCPUs (AMD EPYC)."]}